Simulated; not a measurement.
{"formula": "CoV5O12", "space_group": "P1", "property": "effective masses", "method": {"name": "r²SCAN+U without spin–orbit coupling or phonons, as the bare bands' conductivity masses, averaged over each edge's carriers at 300 K", "program": "The DFT code and BoltzTraP2 26.3.1"}, "notes": ["A carrier's mass is the harmonic mean over directions.", "The distance to the next band is the least at one k-point, among the states within 0.1 eV of the edge.", "A density-of-states mass is that of one band with both spins which would hold as many carriers.", "The moments are held in their order, which a real crystal may have lost at 300 K. Another order, even of nearly the same energy, can halve or double a heavy mass.", "These masses can depend strongly on the U, and with the same U two codes differed by a quarter in one of our tests. Real carriers in such a crystal may hop as small polarons, which are left out.", "Coordinates of k are in the reciprocal axes of the conventional cell.", "The remaining notes are on the crystal's structure and ground state.", "In our tests on oxides, the gap in r²SCAN with a U missed measured ones by 0.5 eV on average, and was about as often too wide as too narrow.", "r²SCAN+U can choose the wrong magnetic order, or give one to a crystal that really has none.", "With a U, an order of the d orbitals can distort a crystal far more than it really does."], "caution": "Some of these results are doubtful; see the notes after them.", "values": {"electron_mass_mₑ": 6.0, "electron_masses_by_direction_mₑ": {"at 16° from a": 3.3, "at 18° from [1−1−1]": 8.5, "at 17° from [01−1]": 13}, "electron_density_of_states_mass_mₑ": 4.4, "effective_density_of_conduction_states_at_300_K_per_cm3": 2.3e+20, "conduction_bottom_at": "near k = (0.44, 0.25, 0.24)", "distance_to_the_next_conduction_band_of_its_spin_eV": 0.01, "distance_to_the_conduction_bottom_of_the_other_spin_eV": 0.29, "hole_mass_mₑ": 2.8, "hole_masses_by_direction_mₑ": {"at 8° from [011]": 1.8, "along [01−1]": 2.4, "at 8° from the normal to the bc plane": 10}, "hole_density_of_states_mass_mₑ": 1.8, "effective_density_of_valence_states_at_300_K_per_cm3": 5.9e+19, "valence_top_at": "Γ", "distance_to_the_next_valence_band_of_its_spin_eV": 0.2, "distance_to_the_valence_top_of_the_other_spin_eV": 1.99}, "structure": {"cell": {"a": 5.761, "b": 6.696, "c": 6.713, "alpha": 83.94, "beta": 74.88, "gamma": 74.65}, "sites": [["Co", "1a", 0, 0, 0], ["V", "1a", 0.0046, 0.8864, 0.5236], ["V", "1a", 0.4861, 0.2945, 0.301], ["V", "1a", 0.4972, 0.1735, 0.8275], ["V", "1a", 0.5096, 0.7012, 0.7016], ["V", "1a", 0.9885, 0.4756, 0.1194], ["O", "1a", 0.0149, 0.0087, 0.2964], ["O", "1a", 0.1165, 0.2787, 0.9525], ["O", "1a", 0.187, 0.4415, 0.2877], ["O", "1a", 0.3048, 0.7456, 0.5363], ["O", "1a", 0.3932, 0.8936, 0.875], ["O", "1a", 0.4733, 0.182, 0.5352], ["O", "1a", 0.5223, 0.4655, 0.8118], ["O", "1a", 0.6001, 0.1234, 0.1072], ["O", "1a", 0.6888, 0.4606, 0.2585], ["O", "1a", 0.8085, 0.7161, 0.5571], ["O", "1a", 0.8801, 0.0504, 0.7229], ["O", "1a", 0.9741, 0.7047, 0.0002]], "relaxed_in": "r²SCAN+U (U = 2.3 eV on Co and 1 eV on V)", "starting_structure": "a calculated one from the Alexandria database"}, "ground_state": {"method": "r²SCAN+U", "program": "dft", "energy_above_hull_meV_per_atom": 43, "magnetic_order": "ferromagnetic"}, "notes_on_the_results": {"notes": ["The gap of these bands, 0.33 eV, is well under HSE06's, 0.86, but HSE06 can overstate the gaps of such compounds, so either may be the nearer.", "The real crystal may be a metal, without these band edges.", "The remaining notes are on the crystal's structure and ground state.", "The crystal's structure is within 0.1 Å of space group C2.", "The crystal's relaxation began in space group C2 with 18 atoms in the primitive cell, and didn't keep that symmetry."], "on_the_method": {"known_error": "We have no test on magnets or on bands as narrow as its electrons', whose masses depend strongly on the functional and the U, and whose real carriers often hop as small polarons."}}, "run_times": {"this_property": ["r²SCAN+U single point with band energies, 6 runs (18 atoms, 216 k-points, spin-polarised): from 46 s (bands at 1 k-point) to 2.0 min (bands at 320 k-points) on 16 vCPUs (AMD EPYC), summing to 8.7 min.", "BoltzTraP2, band interpolation and Boltzmann transport (18 atoms, 11 bands, 555 irreducible k-points): 10 s on 4 vCPUs (Intel Xeon).", "Together these used 2.3 vCPU-hours."]}}